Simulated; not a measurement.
{"material": "amorphous SiO₂/largely crystalline HfO₂ with an oxide layer of Sr, at 3.6×10¹⁴ cations/cm²", "family": "thinner and thicker dipole layers between amorphous silica and largely crystalline hafnia", "design": {"dopant": "Sr", "codopant": null, "share": 50, "cations": 4}, "added_cations_1e14_per_cm2": {"Sr": 3.63}, "method": "Learned potentials made this structure. NEP89 quenched the two films, and PET-MAD relaxed them, and then, with every mass set to 25 u, melted the middle of the stack at 5000 K, held it at 3200 K for 4.5 ps, cooled it to 1400 K in 9 ps and then to 100 K, and relaxed it. r²SCAN at 500 eV (PAW, Γ point, dipole correction) then relaxed it for up to 12 steps, towards 0.12 eV/Å. Atoms tagged 0 stayed where the potentials put them, and those tagged 2 moved as one body. The undoped stacks' and crystalline oxides' values were calculated beforehand in the DFT code, with the same PAW files. A threshold shift is the vacuum step of a blank, which is the same stack with a layer of HfO₂, less this stack's. The blank's layer has as many cations as this one. What HSE06 adds to the blank is taken from a blank with eight. No cell was tested for whether bonds still join the silica to the hafnia.", "check_against_measurements": "At this dose the method failed its check. With La, Al and Y, mean shifts from the blank were 0.165 V off, where predicting no shift gives 0.166, though the three came out in the measured order. From the stack with no layer, which wasn't the check's zero, they were 0.05 V off. The measured values were interpolated or scaled from other doses, and the other elements and quantities are unchecked at this one. Measured with Sr alone, in other stacks: the most negative of five caps of unknown dose (Kirsch et al., Applied Physics Letters, 2008), whose shifts were 0.25 to 0.6 V in size (Sivasubramani et al., VLSI Symposium 2007).", "limits": "There is no silicon channel, gate metal or fixed charge, and the layer was put at the interface by hand. The potentials have no explicit long-range electrostatics. PET-MAD's energies favour large dipoles more than r²SCAN's do, so it probably exaggerates differences between layers. The slab's free faces can set its gap. The melt's height is fixed by an assumed volume for each oxide, which the added thickness mostly repeats.", "note": "This is one small glass. Its step scatters from glass to glass by 0.6 to 1.2 V, depending on the layer, so only the mean of many is a prediction. A state's shares are as the DFT code divides it among the atoms, and another division would give other shares.", "zero_of_the_shifts": "The blank only adds HfO₂ to HfO₂, which should shift nothing, yet its vacuum step lies 0.21 ± 0.05 V from that of the stack with no layer, for an unknown cause. So the zero of these shifts is unsure by about that much, and those from the blank were mostly more negative than the measured ones.", "threshold_shift_of_all_cells_V": {"mean": -0.639, "standard_error": 0.076, "cells": 128, "mean_from_the_stack_with_no_layer": -0.425}, "r2SCAN": {"vacuum_step_hafnia_less_silica_eV": -1.203, "slab_gap_eV": 3.85, "highest_filled_state_shares": {"Si": 0.03, "O": 0.95, "Hf": 0.0, "Sr": 0.02}, "lowest_empty_state_shares": {"Si": 0.0, "O": 0.43, "Hf": 0.57, "Sr": 0.01}, "threshold_shift_V": 0.601, "largest_force_left_eV_per_angstrom": 0.09, "dopants": {"Sr": {"effective_coordination_number": 4.54, "oxygen_bond_angstrom": 2.502, "share_of_its_oxygens_on_Si": 0.5, "share_of_its_oxygens_on_Hf": 0.56}}, "Si_O_Si_bridges": 44, "oxygens_on_one_Si": 8, "O_O_bonds": 0}, "structure_from_the_learned_potentials": {"cell_angstrom": [10.5, 10.5, 28.0], "elements": "Si Si O O O O O Si O O Si O O O Si O O O Si O O Si Si O O O O Si O O O O Si O Si O Si O Si O O O O O Si O Si Si Si O O Si Si O O O O O O Si O O O O O Si O Si Si O Si O O O O Hf O Hf Hf Hf O O O O O O Hf Hf Hf O O O Hf Hf Hf O O O O O Hf O O O O Hf Hf O O Hf O Hf O O O Hf Hf O O O Hf Hf O O Hf O Hf Hf O Hf O Hf O O O O O O O O O O O O Sr Sr O O O Sr O Sr", "tags": "00011101010000001100100100011011000111101101111110000000010110110001011022212212211211211212211211212222111122221212121212111122212211111111222211111111", "positions_angstrom": [[7.484, 8.54, 6.357], [7.099, 0.85, 6.346], [1.597, 6.34, 6.015], [5.09, 0.219, 12.102], [5.803, 4.58, 12.38], [7.838, 0.511, 11.796], [4.735, 9.194, 9.024], [0.645, 0.332, 13.162], [6.748, 2.186, 5.48], [10.291, 10.137, 11.943], [2.865, 2.581, 6.482], [6.34, 3.605, 7.59], [8.898, 7.745, 6.404], [1.711, 3.65, 6.046], [1.023, 4.974, 6.657], [5.766, 0.5, 7.246], [5.903, 3.804, 14.928], [7.968, 3.058, 13.467], [5.43, 6.338, 6.121], [4.28, 2.982, 5.842], [6.153, 2.446, 11.112], [6.027, 9.98, 8.496], [9.657, 0.68, 8.176], [9.666, 2.79, 11.421], [5.428, 6.012, 7.736], [2.886, 7.628, 7.972], [1.308, 4.886, 8.259], [6.782, 4.242, 13.651], [1.44, 6.42, 10.535], [9.919, 5.189, 6.465], [6.518, 0.313, 9.742], [10.132, 4.452, 13.585], [6.574, 5.019, 8.373], [10.076, 2.051, 8.97], [5.82, 3.424, 6.049], [1.561, 3.148, 10.259], [6.356, 0.856, 11.241], [4.016, 2.08, 13.551], [2.634, 7.376, 11.337], [6.456, 7.503, 5.691], [3.498, 1.563, 10.707], [10.002, 4.752, 9.933], [7.07, 8.876, 7.906], [4.116, 6.853, 11.435], [5.577, 3.932, 10.905], [6.542, 4.825, 9.957], [9.574, 3.038, 12.995], [3.655, 1.113, 12.292], [8.894, 9.946, 11.066], [3.097, 2.569, 8.082], [2.08, 8.963, 5.886], [1.762, 10.338, 6.716], [2.645, 7.499, 6.367], [8.332, 1.097, 7.366], [2.472, 10.2, 8.16], [7.482, 9.965, 5.546], [10.321, 6.966, 8.416], [2.539, 8.719, 10.365], [4.007, 6.961, 5.678], [0.58, 5.834, 9.326], [2.18, 0.521, 12.643], [2.395, 1.121, 5.962], [9.317, 10.211, 9.469], [4.122, 3.939, 10.188], [0.201, 0.15, 7.046], [9.241, 6.435, 7.294], [7.943, 5.784, 7.986], [10.455, 3.166, 10.068], [3.154, 8.936, 8.894], [8.316, 8.475, 11.322], [3.049, 2.785, 9.726], [5.884, 4.93, 5.393], [5.607, 4.152, 20.59], [5.61, 7.653, 20.584], [8.135, 0.659, 20.784], [8.027, 7.624, 18.392], [8.132, 7.657, 20.781], [4.351, 0.652, 22.168], [2.844, 0.644, 18.172], [9.6, 4.155, 22.179], [2.881, 7.65, 20.774], [0.556, 5.544, 16.209], [0.658, 9.91, 14.458], [0.36, 0.666, 20.586], [9.377, 5.836, 18.58], [9.811, 8.15, 17.543], [4.352, 4.151, 22.173], [5.949, 0.671, 18.401], [9.797, 9.246, 15.741], [5.641, 2.405, 22.547], [7.255, 2.223, 18.968], [0.356, 4.153, 20.596], [9.601, 7.656, 22.168], [4.363, 2.303, 15.552], [7.963, 4.239, 18.372], [3.201, 2.398, 22.602], [2.196, 7.723, 16.988], [9.466, 3.012, 17.819], [0.392, 9.407, 22.53], [4.43, 9.726, 18.258], [1.769, 9.403, 21.063], [0.358, 7.652, 20.586], [2.885, 0.656, 20.777], [3.202, 9.401, 22.588], [8.023, 4.745, 16.381], [10.124, 1.429, 18.676], [4.191, 4.209, 18.4], [7.001, 5.981, 19.047], [8.451, 5.911, 22.601], [9.604, 0.657, 22.171], [5.611, 0.663, 20.588], [1.765, 2.403, 21.076], [9.694, 7.424, 14.665], [5.64, 9.404, 22.535], [5.875, 1.285, 16.485], [7.017, 5.905, 21.073], [9.357, 5.569, 15.122], [8.132, 4.156, 20.793], [7.185, 7.322, 16.677], [3.202, 5.906, 22.599], [3.423, 7.853, 18.483], [7.019, 9.407, 21.071], [3.568, 3.868, 16.575], [7.57, 5.645, 13.893], [5.979, 5.802, 16.253], [1.985, 9.432, 18.992], [4.349, 7.65, 22.163], [1.764, 5.9, 21.075], [8.453, 9.406, 22.599], [0.597, 6.568, 17.866], [0.391, 5.908, 22.547], [7.017, 2.407, 21.078], [8.209, 10.041, 15.238], [1.906, 7.541, 12.762], [3.007, 1.042, 16.284], [4.967, 6.597, 14.817], [1.509, 2.059, 18.86], [4.559, 6.276, 17.769], [2.202, 5.992, 18.986], [10.118, 0.355, 17.132], [8.453, 2.405, 22.607], [5.64, 5.904, 22.54], [0.393, 2.402, 22.55], [2.881, 4.152, 20.79], [8.183, 1.783, 15.735], [6.015, 7.389, 12.676], [4.29, 2.045, 18.655], [5.97, 4.104, 17.675], [7.19, 9.501, 18.894], [10.098, 7.229, 12.255], [10.344, 1.748, 13.642], [2.6, 6.553, 14.878]]}, "structure_after_r2SCAN": {"cell_angstrom": [10.5, 10.5, 28.0], "elements": "Si Si O O O O O Si O O Si O O O Si O O O Si O O Si Si O O O O Si O O O O Si O Si O Si O Si O O O O O Si O Si Si Si O O Si Si O O O O O O Si O O O O O Si O Si Si O Si O O O O Hf O Hf Hf Hf O O O O O O Hf Hf Hf O O O Hf Hf Hf O O O O O Hf O O O O Hf Hf O O Hf O Hf O O O Hf Hf O O O Hf Hf O O Hf O Hf Hf O Hf O Hf O O O O O O O O O O O O Sr Sr O O O Sr O Sr", "tags": "00011101010000001100100100011011000111101101111110000000010110110001011022212212211211211212211211212222111122221212121212111122212211111111222211111111", "positions_angstrom": [[7.484, 8.54, 6.357], [7.099, 0.85, 6.346], [1.597, 6.34, 6.015], [5.108, 0.176, 12.04], [5.794, 4.512, 12.351], [7.864, 0.492, 11.785], [4.735, 9.194, 9.024], [0.678, 0.255, 13.082], [6.748, 2.186, 5.48], [10.32, 10.085, 11.851], [2.865, 2.581, 6.482], [6.34, 3.605, 7.59], [8.898, 7.745, 6.404], [1.711, 3.65, 6.046], [1.023, 4.974, 6.657], [5.766, 0.5, 7.246], [5.94, 3.661, 14.833], [7.996, 2.953, 13.371], [5.43, 6.338, 6.121], [4.28, 2.982, 5.842], [6.166, 2.413, 11.06], [6.027, 9.98, 8.496], [9.657, 0.68, 8.176], [9.699, 2.704, 11.373], [5.428, 6.012, 7.736], [2.886, 7.628, 7.972], [1.308, 4.886, 8.259], [6.815, 4.13, 13.57], [1.483, 6.394, 10.507], [9.919, 5.189, 6.465], [6.572, 0.289, 9.727], [10.193, 4.328, 13.517], [6.574, 5.019, 8.373], [10.076, 2.051, 8.97], [5.82, 3.424, 6.049], [1.582, 3.142, 10.26], [6.385, 0.832, 11.22], [4.032, 2.039, 13.457], [2.748, 7.292, 11.272], [6.456, 7.503, 5.691], [3.512, 1.511, 10.636], [10.014, 4.736, 9.934], [7.07, 8.876, 7.906], [4.228, 6.764, 11.241], [5.58, 3.898, 10.871], [6.561, 4.797, 9.949], [9.607, 2.937, 12.938], [3.674, 1.057, 12.215], [8.886, 9.922, 11.02], [3.097, 2.569, 8.082], [2.08, 8.963, 5.886], [1.762, 10.338, 6.716], [2.645, 7.499, 6.367], [8.332, 1.097, 7.366], [2.472, 10.2, 8.16], [7.482, 9.965, 5.546], [10.321, 6.966, 8.416], [2.569, 8.685, 10.372], [4.007, 6.961, 5.678], [0.579, 5.829, 9.327], [2.201, 0.468, 12.563], [2.395, 1.121, 5.962], [9.32, 10.187, 9.435], [4.127, 3.913, 10.164], [0.201, 0.15, 7.046], [9.241, 6.435, 7.294], [7.943, 5.784, 7.986], [10.48, 3.159, 10.053], [3.154, 8.936, 8.894], [8.321, 8.454, 11.283], [3.056, 2.766, 9.71], [5.884, 4.93, 5.393], [5.698, 3.9, 20.376], [5.7, 7.4, 20.37], [8.226, 0.407, 20.57], [8.122, 7.385, 18.207], [8.223, 7.405, 20.567], [4.442, 0.4, 21.954], [2.902, 0.423, 17.971], [9.691, 3.903, 21.965], [2.972, 7.397, 20.56], [0.592, 5.32, 16.068], [0.7, 9.75, 14.311], [0.451, 0.413, 20.372], [9.444, 5.608, 18.404], [9.907, 7.937, 17.41], [4.443, 3.898, 21.959], [6.024, 0.424, 18.18], [9.884, 9.069, 15.63], [5.732, 2.152, 22.333], [7.386, 1.954, 18.751], [0.447, 3.9, 20.382], [9.692, 7.403, 21.954], [4.428, 2.142, 15.454], [8.023, 3.997, 18.169], [3.292, 2.146, 22.388], [2.279, 7.461, 16.802], [9.561, 2.822, 17.605], [0.483, 9.155, 22.316], [4.499, 9.503, 18.019], [1.86, 9.151, 20.849], [0.449, 7.399, 20.372], [2.976, 0.403, 20.563], [3.293, 9.148, 22.374], [8.072, 4.504, 16.209], [10.172, 1.262, 18.514], [4.219, 4.008, 18.254], [7.071, 5.742, 18.83], [8.542, 5.658, 22.387], [9.695, 0.404, 21.957], [5.702, 0.41, 20.374], [1.856, 2.15, 20.862], [9.788, 7.284, 14.556], [5.731, 9.151, 22.321], [5.964, 1.071, 16.284], [7.108, 5.653, 20.859], [9.388, 5.44, 15.005], [8.223, 3.904, 20.579], [7.347, 7.078, 16.462], [3.293, 5.653, 22.385], [3.507, 7.644, 18.282], [7.11, 9.155, 20.857], [3.575, 3.695, 16.432], [7.613, 5.524, 13.794], [6.048, 5.596, 16.134], [2.071, 9.182, 18.784], [4.44, 7.398, 21.949], [1.855, 5.648, 20.861], [8.544, 9.154, 22.385], [0.673, 6.335, 17.713], [0.482, 5.655, 22.333], [7.108, 2.154, 20.864], [8.305, 9.851, 15.097], [2.108, 7.417, 12.738], [3.072, 0.838, 16.092], [5.032, 6.401, 14.718], [1.587, 1.84, 18.677], [4.639, 6.053, 17.632], [2.293, 5.707, 18.786], [10.206, 0.162, 17.005], [8.544, 2.153, 22.393], [5.731, 5.652, 22.326], [0.484, 2.15, 22.336], [2.972, 3.899, 20.576], [8.267, 1.599, 15.573], [6.078, 7.278, 12.606], [4.366, 1.805, 18.432], [6.002, 3.859, 17.516], [7.264, 9.256, 18.689], [10.265, 7.425, 12.232], [10.364, 1.64, 13.596], [2.677, 6.173, 14.744]]}, "run_times": ["melt and quench of 2 cells with the learned potential PET-MAD, 64 runs (152 atoms): 2,214 to 6,472 s each on 4 vCPUs (AMD EPYC, Intel Xeon).", "r²SCAN relaxation, 128 runs (152 atoms): 79 to 532 s each on 16 vCPUs (AMD EPYC, Intel Xeon).", "HSE06 single point, 4 runs (152 atoms): 392 to 471 s each on 16 vCPUs (AMD EPYC)."]}